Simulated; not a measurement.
{"formula": "Ba2P2S6", "space_group": "P2_1/c", "property": "point defect", "of": {"defect": "Br on S's site", "site": ["S", "4e", 0.3136, 0.5265, 0.2508]}, "method": {"name": "HSE06 supercell at one k-point, with the atoms held where r²SCAN+rVV10 left them after a search in PBEsol, and corrected for its size", "program": "VASP 6.6.1, with our DFT code for the band gap and the permittivities, and pydefect 0.10.1 for the correction", "known_error": "Twenty donors' levels were 0.13 eV from measured ones on average, but the eight deeper than 0.1 eV were 0.3 off and the worst 1.2."}, "notes": ["Charges from +1 to −1 were calculated, in a supercell of 60 atoms whose images lie 10.1 Å apart. There, at one mean-value k-point, away from Γ, VASP relaxed 13 defect structures with PBEsol, and then, with r²SCAN+rVV10, the best at each charge that the defect held. A relaxation stops, often at its first step in the second functional, once it is predicted to gain under 4 meV more in the first or 8 meV in the second, and that gain is counted. One that runs out of steps may have up to 50 meV left. The size correction (after Kumagai and Oba) uses a static permittivity of 8.2 to 9.1 by axis. Of three sites it is on the one that is lowest at a charge of +1, by 0.01 and 0.02 eV in PBEsol. Its other charges were started only there, and on another site its levels may differ.", "Only the nearest neighbours are listed, so longer bonds may be left out.", "The remaining notes are on the crystal's structure and ground state.", "The gap in r²SCAN+rVV10 is typically 20 to 30% too narrow, by our tests."], "caution": "Some of these results are doubtful; see the notes after them.", "values": {"host_band_gap_eV": 4.3, "stable_charges": [1, -1], "further_charges_may_be_stable": true, "transition_levels": [{"charges": "+1/-1", "above_valence_band_eV": 2.16, "below_conduction_band_eV": 2.14}]}, "structure": {"cell": {"a": 6.738, "b": 7.568, "c": 11.951, "beta": 123.17}, "sites": [["Ba", "4e", 0.2103, 0.0932, 0.2497], ["P", "4e", 0.1067, 0.6154, 0.061], ["S", "4e", 0.1369, 0.2054, 0.9622], ["S", "4e", 0.283, 0.7023, 0.9784], ["S", "4e", 0.3136, 0.5265, 0.2508]], "relaxed_in": "r²SCAN+rVV10", "starting_structure": "a measured one from the Crystallography Open Database"}, "ground_state": {"method": "r²SCAN+rVV10", "program": "our DFT code", "energy_above_hull_meV_per_atom": 0, "magnetic_order": "none"}, "notes_on_the_results": {"notes": ["VASP then ran HSE06 on three of the defect's structures and on the perfect cell, with the atoms held. Those are the states that were stable in r²SCAN or might become so, and the hybrid hasn't tested any other charge. The valence-band top is the perfect cell's highest level, moved by r²SCAN's step from its k-point to the true top, and the gap of 4.3 eV is HSE06's by our DFT code.", "As the Fermi level rises through the gap, the defect's charge goes from +1 to −1. (+1/−1) lies 2.16 eV above the valence-band top and 2.14 eV below the conduction-band bottom. It takes more than one electron at once, but there the charge 0 lies 0.04 eV higher, so near that a negative U isn't shown.", "Counting from the valence-band top, the study from r²SCAN+rVV10's energies, in the same gap, has (+1/0) at 2.13 eV; (0/−1) at 2.22 eV.", "At a charge of +1, it has 1 P at 2.32 Å, where S had 1 P at 2.02 Å. At a charge of −1, it has 1 P at 3.10 Å, 3 Ba at 3.14 to 3.38 Å and 4 S at 3.16 to 3.32 Å, where S had 1 P at 2.02 Å and 2 Ba at 3.25 to 3.56 Å, and lies 0.9 Å off the site.", "HSE06 often makes so wide a gap too narrow, by a few tenths of an eV or, in the widest, by over 2 eV, so levels may lie further from one edge or both than is given, and one just inside the true gap may be missed."]}, "run_times": {"this_property": ["Our DFT code, r²SCAN single point (20 atoms, 24 k-points): 14 s on 4 vCPUs (AMD EPYC).", "Our DFT code, r²SCAN single point (20 atoms, 72 k-points): 11 s on 16 vCPUs (AMD EPYC).", "Our DFT code, r²SCAN single point with band energies, 2 runs (20 atoms, 24 k-points): 9 s (bands at 31 k-points) and 14 s (bands at 52 k-points) on 16 vCPUs (AMD EPYC).", "Our DFT code, r²SCAN single point with band energies (20 atoms, 36 k-points, bands at 4 k-points): 16 s on 4 vCPUs (AMD EPYC).", "Our DFT code, HSE06 single point with band energies (20 atoms, 12 k-points, bands at 5 k-points): 3.0 min on 16 vCPUs (AMD EPYC).", "Our DFT code, r²SCAN DFPT Γ-point phonons, permittivity and Born charges with their ground state (20 atoms, 24 k-points, further k-points of its own for the field's response): 62 s on 16 vCPUs (AMD EPYC).", "pydefect, finite-size charge corrections, 14 runs: 2 to 3 s each on 4 vCPUs, summing to 29 s.", "Its runs, timed or not, include those on the perfect crystal, and the semilocal search for the defect's structures."]}}